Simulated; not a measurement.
{"formula": "BaCoAgP", "space_group": "P4/nmm", "property": "magnetocrystalline anisotropy and orbital moments", "method": {"name": "r²SCAN with spin–orbit coupling, in the projected form, by second variation, summed by tetrahedra", "program": "dft", "known_error": "On 20 ferromagnetic metals in our tests, given their measured structures and orders, it had the measured easy direction for 16 and the anisotropy constant within a factor of two for 10, but another order can reverse its sign. r²SCAN has no unique form for spins that can tilt. On 60 random magnets with small cells, in the DFT code but with smearing, older PAW data and coarser k-meshes, the spin–orbit part in its multicollinear form, which we trust less, differed from the projected form's by a median of 21%, and had the other sign for 6. In the projected form, second variation came within 10% of self-consistent runs for 56 of the 58 of those that had both."}, "notes": ["The anisotropy is for 0 K, and includes the dipolar energy. We haven't tested the orbital moments against measurements.", "The remaining notes are on the crystal's structure and ground state.", "r²SCAN puts the magnetic metals Cr, Fe and Co too low in energy beside many of their compounds, so one that has been made can seem unstable, most of all where that element is among its competing phases.", "r²SCAN can give a metal moments that are too large, or that the real one lacks, and can choose the wrong order."], "caution": "The crystal's structure or ground state is in some doubt; see the notes after the results.", "structure": {"origin_choice": 2, "cell": {"a": 3.86, "c": 11.717}, "sites": [["Ba", "2c", 0.25, 0.25, 0.2447], ["Co", "2a", 0.75, 0.25, 0], ["Ag", "2b", 0.75, 0.25, 0.5], ["P", "2c", 0.25, 0.25, 0.9068]], "relaxed_in": "r²SCAN", "starting_structure": "a calculated one from the Alexandria database"}, "values": {"anisotropy_constant_MJ_per_m3": -0.19, "anisotropy_energy_meV_per_magnetic_atom": -0.1, "easy_plane_at_right_angles_to": "c", "direction_is_clear_of_the_k_point_error": true, "orbital_moments_μB": {"spins along c": {"Co": 0.01}, "spins along a": {"Co": 0.011}}}, "ground_state": {"method": "r²SCAN", "program": "dft", "energy_above_hull_meV_per_atom": 67, "magnetic_order": "antiferromagnetic", "kind_of_order_is_decided_in_this_method": false}, "notes_on_the_results": {"notes": ["In the calculated order, spins are parallel out to 11.58 Å, and opposed in all of the Co–Co pairs at 11.72 Å and in all at 12.03 Å. The real crystal's pattern can be another.", "Spin–orbit coupling is added to the collinear state by second variation. In r²SCAN the spin moments within atomic spheres are Co ±0.65 μB.", "The spins lie in the plane at right angles to c. Along c they cost 0.104 meV per magnetic atom more, so K = −0.191 MJ/m³, to within about 0.013 from the k-points and how they are summed.", "In meV per magnetic atom, the energy along a less that along c is made of −0.083 from spin–orbit coupling in second variation with smearing, −0.015 from removing the smearing and −0.006 from the dipolar fields between the atoms (without a sample's shape). Half the change in each element's spin–orbit energy is Ba +0.008, Co −0.094, Ag +0.001, P +0.003. That splits what two elements cause together equally between them, and would add up to the first part if second order were exact.", "Orbital moments are means over a site's atoms, projected on orthogonalised (Löwdin) atomic orbitals, in second variation, and positive where parallel to the atom's spin.", "The dipolar part is summed over the spin density of the run without spin–orbit coupling. It leaves out each atom's field on itself, taking an atom to be all the points that lie nearest to it.", "In its projected form, r²SCAN sees the spin density only along the direction that is being tested, so a tilt of the spins away from that direction has no exchange field.", "The finest k-mesh has 1,296 points. The directions' energies are summed on it by tetrahedra, which have no smearing but converge more slowly with the k-mesh. The density, the spin and orbital moments and the elements' shares have a Gaussian smearing of 0.1 eV. The PAW data and the cutoff, of 561 eV, are the defaults of the DFT code.", "The remaining notes are on the crystal's structure and ground state.", "The magnetic order is undecided, since the lowest states are too close to rank with confidence."]}, "run_times": {"this_property": ["r²SCAN single point (16 atoms, 162 k-points, spin-polarised): 22 s on 8 vCPUs (Intel Xeon).", "NumPy and SciPy, dipolar sum over the spin density: 8 s on 8 vCPUs (Intel Xeon).", "r²SCAN single point with force-theorem magnetic anisotropy, continued from the converged state, 2 runs (16 atoms, 162 k-points, spin-polarised): 3.5 min and 6.8 min (1,296-point k-mesh for the non-self-consistent bands) on 8 vCPUs (Intel Xeon).", "Together these used 87 vCPU-minutes."]}}